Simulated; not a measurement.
{"formula": "BaZrGe2O7", "space_group": "C2", "property": "relaxed structure and formation energy", "method": {"name": "r²SCAN", "program": "dft", "known_error": "On oxides and halides in our tests, it missed measured formation enthalpies by 0.07 eV per atom and volumes by 1% on average. Its competing phases and elements may have used any of our builds. Put on one zero, their energies agreed within 0.13 meV per atom in nine of ten, but about one magnetic run in fifty ended in another state."}, "notes": ["A learned potential took the relaxation's first steps, and DFT finished it. No distortion of lower symmetry was looked for, except any that an order of spins or orbitals brings, so the crystal may be unstable against one.", "The hull is built from a list of measured and predicted phases of these elements, in the same method. Most of those were relaxed by a learned potential and then loosely by DFT, which in a few left the potential's cell as it was.", "In our tests the cohesive energies of 22 transition metals missed by 0.4 eV per atom on average, and a compound carries its elements' errors in proportion.", "A label such as O1 counts that element's sites, in the structure's order.", "The formation energy is relative to bcc Ba, ω-Zr (lower in r²SCAN than its usual form), diamond Ge and O₂ molecules.", "Our list of phases has no other structure of this formula, so none was compared.", "The gap in r²SCAN is typically 20 to 30% too narrow, by our tests."], "values": {"formation_energy_eV_per_atom": -2.619, "energy_above_hull_meV_per_atom": 49, "cohesive_energy_eV_per_atom": 5.83, "band_gap_eV": 4.5, "gap_is_direct": false, "least_direct_gap_eV": 4.54, "density_g_per_cm3": 5.05, "volume_Å3_per_atom": 14.52, "magnetic_order": "none", "dimensions_of_bonding": 3, "is_polar": true, "nearest_neighbours_Å": {"Ge–O": 1.73, "Zr–O": 2.05, "Ba–O": 2.55}, "neighbours": {"Ba": "8 O (4 at 2.55 to 2.57 and 4 at 2.95 to 2.96 Å)", "Zr": "6 O (2 at 2.05, 2 at 2.10 and 2 at 2.19 Å) [ZrO₆ octahedron, angles 82 to 104°]", "Ge": "4 O (1 at 1.73, 2 at 1.75 and 1 at 1.81 Å) [GeO₄ tetrahedron, angles 102 to 121°]", "O1": "2 Ge at 1.81 Å (134° apart) and 2 Ba at 2.96 Å", "O2 and O4": "1 Ge at 1.73 to 1.75 Å, 1 Zr at 2.05 to 2.19 Å (Ge–O–Zr 132 to 141°) and 1 Ba at 2.55 to 2.57 Å", "O3": "1 Ge at 1.75 Å, 1 Zr at 2.10 Å (Ge–O–Zr 156°) and 1 Ba at 2.95 Å"}, "shortest_distances_of_other_pairs_Å": {"Ge–Ge": 3.33, "Ba–Ge": 3.41, "Zr–Ge": 3.59, "Ba–Zr": 3.7}, "lowest_mixture_of_other_formulas": [{"formula": "BaGe4O9", "space_group": "P321", "share_of_atoms": 0.424, "formation_energy_eV_per_atom": -2.097, "structure_is_from": "the Materials Project"}, {"formula": "BaGeO3", "space_group": "C2/c", "share_of_atoms": 0.303, "formation_energy_eV_per_atom": -2.502, "structure_is_from": "OQMD"}, {"formula": "ZrO2", "space_group": "P2_1/c", "share_of_atoms": 0.273, "formation_energy_eV_per_atom": -3.742, "structure_is_from": "the Materials Project"}], "energy_above_that_mixture_meV_per_atom": 49}, "structure": {"cell": {"a": 7.39, "b": 8.972, "c": 4.878, "beta": 98.95}, "sites": [["Ba", "2a", 0, 0, 0], ["Zr", "2a", 0, 0.587, 0], ["Ge", "4c", 0.2139, 0.2656, 0.433], ["O", "2b", 0, 0.1872, 0.5], ["O", "4c", 0.1349, 0.7664, 0.2594], ["O", "4c", 0.1669, 0.4296, 0.2391], ["O", "4c", 0.2057, 0.628, 0.7733]], "relaxed_in": "r²SCAN", "before_relaxation": {"source": "a calculated one from the Alexandria database", "space_group": "C2", "cell": {"a": 7.469, "b": 9.136, "c": 4.932, "beta": 99.21}, "sites": [["Ba", "2a", 0, 0, 0], ["Zr", "2a", 0, 0.5902, 0], ["Ge", "4c", 0.213, 0.2688, 0.4301], ["O", "2b", 0, 0.1892, 0.5], ["O", "4c", 0.1335, 0.7686, 0.2637], ["O", "4c", 0.1658, 0.4328, 0.2391], ["O", "4c", 0.2083, 0.6328, 0.7793]]}}, "notes_on_the_results": {"notes": ["Through its 8 O, Ba shares edges with 3 Zr and 2 Ge, and corners with 2 Ba and 6 Ge. Through its 6 O, Zr shares edges with 3 Ba, and corners with 6 Ge. Through its 4 O, Ge shares an edge with 1 Ba, and corners with 3 Ba, 3 Zr and 1 Ge (Ge–O–Ge 134°).", "No moments survive from a start with parallel spins.", "The band gap is indirect, from the zone-boundary point k = (0, 1, 0.5) to Γ. The least direct gap lies at Γ. Here k is in the reciprocal axes of the conventional cell."]}, "run_times": {"relaxation_and_ground_state": ["The learned potential PET-MAD, first guess at the structure, which DFT may not use (11 atoms): 16 s on 4 vCPUs (Intel Xeon).", "r²SCAN single point, 2 runs (11 atoms): 19 s (64 k-points, spin-polarised) and 27 s (250 k-points) on 4 vCPUs (AMD EPYC).", "r²SCAN relaxation (11 atoms, 64 k-points, 6 steps): 20 s on 4 vCPUs (AMD EPYC).", "r²SCAN single point with band energies (11 atoms, 64 k-points, bands at 129 k-points): 12 s on 16 vCPUs (AMD EPYC).", "r²SCAN single point with band energies, 2 runs (11 atoms, 64 k-points): 15 s (bands at 25 k-points) and 21 s (bands at 29 k-points) on 4 vCPUs (AMD EPYC).", "Together these used 11 vCPU-minutes."]}}